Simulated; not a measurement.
{"formula": "Cs3NaBe2Cl8", "space_group": "P-3m1", "property": "spin–orbit splittings at the band edges", "method": {"name": "r²SCAN with spin–orbit coupling", "program": "dft", "known_error": "In our tests on 11 semiconductors with no atom heavier than tellurium, r²SCAN's split-off energies were typically 5% under the measured ones (in Carrier and Wei, arXiv:cond-mat/0403409), while its gaps are usually too narrow, and its spin splittings have had only one test against measurement (Sakano et al., arXiv:1205.3005)."}, "notes": ["The bands, and so the gap, were made self-consistent with spin–orbit coupling, with no atom moved.", "The crystal has an inversion, which with time reversal keeps every level twofold, so no band's spins are split.", "The remaining notes are on the crystal's structure and ground state.", "The gap of a halide in r²SCAN+rVV10 is typically 25 to 35% too narrow, by our tests."], "values": {"r²SCAN_gap_without_the_coupling_eV": 6.27, "r²SCAN_gap_with_the_coupling_eV": 6.27, "valence_top_at": "K", "conduction_bottom_at": "Γ", "valence_spin_splitting_meV": 0, "valence_spin_splitting_coefficient_α_eV_Å": 0, "conduction_spin_splitting_meV": 0, "conduction_spin_splitting_coefficient_α_eV_Å": 0}, "structure": {"cell": {"a": 7.037, "c": 9.193}, "sites": [["Cs", "1a", 0, 0, 0], ["Cs", "2d", "1/3", "2/3", 0.347], ["Na", "1b", 0, 0, 0.5], ["Be", "2d", "1/3", "2/3", 0.7677], ["Cl", "2d", "1/3", "2/3", 0.9818], ["Cl", "6i", 0.1767, 0.8233, 0.6851]], "relaxed_in": "r²SCAN+rVV10", "starting_structure": "a calculated one, made by putting other elements into a structure from the Materials Project or the Crystallography Open Database and relaxing it with the learned potential PET-OMat"}, "ground_state": {"method": "r²SCAN+rVV10", "program": "dft", "energy_above_hull_meV_per_atom": 11, "magnetic_order": "none"}, "notes_on_the_results": {"notes": ["Without the coupling, the valence edge at K has three levels within 241 meV. With it, the second pair of levels there lies 214 meV lower than the first, and the third 270 meV lower. The closest fit to one threefold level has a split-off energy of 75 meV. That doesn't count as a value, since unrelated levels can fit an energy so far under their spread by chance.", "Without the coupling, the conduction edge isn't a threefold level that lies clear of the other bands, so it gets no split-off energy."]}, "run_times": {"this_property": ["r²SCAN single point, 2 runs (14 atoms): 5 s (36 k-points) and 9 s (108 k-points) on 4 vCPUs (AMD EPYC).", "r²SCAN single point with band energies, 2 runs (14 atoms, 36 k-points): 5 s (bands at 6 k-points) and 10 s (bands at 25 k-points) on 4 vCPUs (AMD EPYC).", "r²SCAN+SOC single point with band energies (14 atoms, 36 k-points, with a search for the band edges over many further k-points): 19 s on 16 vCPUs (Intel Xeon).", "Together these used 7.0 vCPU-minutes."]}}